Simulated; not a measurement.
{"formula": "SrCaMg2In2", "space_group": "P-3m1", "property": "electric field gradients and quadrupole couplings", "method": {"name": "r²SCAN", "program": "dft", "known_error": "In our tests on 74 crystals, 83 quadrupole couplings of various elements lay typically 10% from the measured ones, and within 25% four times in five, though small ones can be far off."}, "notes": ["The gradients are for atoms at rest. Vzz is the tensor's principal value of largest size. A coupling is the size of eQVzz/h, for the isotope's tabulated quadrupole moment Q (Stone, IAEA, INDC(NDS)-0833, 2021).", "Spin–orbit coupling is left out, which can move the gradients at and beside In. In our tests it moved some heavy elements' by next to nothing, and Bi's in Bi₂Se₃ by over half."], "caution": "Some of these results are doubtful; see the notes after them.", "structure": {"cell": {"a": 5.071, "c": 7.848}, "sites": [["Sr", "1a", 0, 0, 0], ["Ca", "1b", 0, 0, 0.5], ["Mg", "2d", "1/3", "2/3", 0.2961], ["In", "2d", "1/3", "2/3", 0.7206]], "relaxed_in": "r²SCAN", "starting_structure": "a calculated one from the Alexandria database"}, "values": {"sites": {"Sr": {"Vzz_1e21_V_per_m2": -1.99, "asymmetry": 0.0, "isotope": "87Sr", "quadrupole_coupling_size_MHz": 14.7, "highest_NQR_line_MHz": 2.44}, "Ca": {"Vzz_1e21_V_per_m2": 0.3, "asymmetry": 0.0, "isotope": "43Ca", "quadrupole_coupling_size_MHz": 0.299, "highest_NQR_line_MHz": 0.064}, "Mg": {"Vzz_1e21_V_per_m2": 1.59, "asymmetry": 0.0, "isotope": "25Mg", "quadrupole_coupling_size_MHz": 7.67, "highest_NQR_line_MHz": 2.3}, "In": {"Vzz_1e21_V_per_m2": 14.3, "asymmetry": 0.0, "Vzz_axis": "along c", "isotope": "115In", "quadrupole_coupling_size_MHz": 266, "highest_NQR_line_MHz": 44.4}}}, "ground_state": {"method": "r²SCAN", "program": "dft", "energy_above_hull_meV_per_atom": 17, "magnetic_order": "none"}, "notes_on_the_results": {"notes": ["By Löwdin's projections, In's p orbital along the axis of Vzz holds 0.92 electrons, and the two across it 1.12 each on average. These counts move charge from anions to cations, so they compare only between sites with like neighbours, and to about 0.03 electron. In our tests an imbalance of under 0.2 electron followed the gradient poorly.", "At Sr, Ca and Mg, a coarser mesh of k-points may change the gradient by up to a quarter, or by 0.04 × 10²¹ V/m² where it is small."]}, "run_times": {"this_property": ["r²SCAN single point with electric field gradients (6 atoms, 2,816 k-points): 11 s on 16 vCPUs (AMD EPYC).", "r²SCAN single point with electric field gradients (6 atoms, 1,352 k-points): 18 s on 4 vCPUs (AMD EPYC).", "r²SCAN single point (6 atoms, 700 k-points): 15 s on 4 vCPUs (AMD EPYC).", "Together these used 5.1 vCPU-minutes."]}}